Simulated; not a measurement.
{"formula": "FePd8Ga2", "space_group": "C2/m", "property": "relaxed structure and formation energy", "method": {"name": "r²SCAN", "program": "dft", "known_error": "On magnetic metals in our tests, it missed measured formation enthalpies by 0.08 eV per atom and volumes by 2% on average. Its competing phases and elements may have used any of our builds. Put on one zero, their energies agreed within 0.13 meV per atom in nine of ten, but about one magnetic run in fifty ended in another state."}, "notes": ["A learned potential took the relaxation's first steps, and DFT finished it. No distortion of lower symmetry was looked for, except any that an order of spins or orbitals brings, so the crystal may be unstable against one.", "The hull is built from a list of measured and predicted phases of these elements, in the same method. Most of those were relaxed by a learned potential and then loosely by DFT, which in a few left the potential's cell as it was.", "In our tests the cohesive energies of 22 transition metals missed by 0.4 eV per atom on average, and a compound carries its elements' errors in proportion.", "The states at the Fermi level are averaged over about 0.1 eV.", "A label such as Pd1 counts that element's sites, in the structure's order.", "Our list of phases has no other structure of this formula, so none was compared.", "r²SCAN puts the magnetic metals Cr, Fe and Co too low in energy beside many of their compounds, so one that has been made can seem unstable, most of all where that element is among its competing phases. In our tests, the formation energies of CoSb, Co₂P, Zr₂Co, HfCo₂, FeGe, FeSi and Cr₃Si lay about 0.1 to 0.2 eV per atom above measured ones, but those of Pt's alloys with Cr or Fe (CrPt₃, FePt, FePt₃ and Fe₃Pt) lay about as far below.", "r²SCAN can give a metal moments that are too large, or that the real one lacks, and can choose the wrong order."], "caution": "Some of these results are doubtful; see the notes after them.", "values": {"formation_energy_eV_per_atom": -0.374, "energy_above_hull_meV_per_atom": 48, "cohesive_energy_eV_per_atom": 4.3, "band_gap_eV": 0.0, "states_at_fermi_level_per_eV_per_atom": 0.46, "unenhanced_sommerfeld_coefficient_mJ_per_K2_per_mol_of_atoms": 1.09, "density_g_per_cm3": 10.8, "volume_Å3_per_atom": 14.63, "magnetic_order": "ferromagnetic", "kind_of_order_is_decided_in_this_method": false, "net_moment_μB_per_formula_unit": 3.92, "dimensions_of_bonding": 3, "is_polar": false, "nearest_neighbours_Å": {"Pd–Ga": 2.48, "Fe–Pd": 2.55}, "neighbours": {"Fe": "12 Pd at 2.55 to 2.91 Å [cuboctahedron]", "Pd1": "3 Ga (2 at 2.57 and 1 at 2.84 Å), 1 Fe at 2.71 Å and 8 Pd at 2.74 to 3.02 Å", "Pd2": "3 Ga (1 at 2.48 and 2 at 2.80 Å), 1 Fe at 2.55 Å and 8 Pd at 2.74 to 2.81 Å [cuboctahedron]", "Pd3": "3 Ga (1 at 2.58 and 2 at 2.64 Å), 7 Pd at 2.73 to 2.86 Å and 2 Fe at 2.91 Å", "Pd4": "1 Ga at 2.58 Å, 9 Pd at 2.73 to 3.00 Å and 2 Fe at 2.76 Å", "Ga": "10 Pd at 2.48 to 2.84 Å"}, "shortest_distances_of_other_pairs_Å": {"Ga–Ga": 3.24, "Fe–Ga": 3.74}, "lowest_mixture_of_other_formulas": [{"formula": "Fe2Pd7", "space_group": "Fmmm", "share_of_atoms": 0.409, "formation_energy_eV_per_atom": -0.157, "structure_is_by_analogy": true}, {"formula": "Pd2Ga", "space_group": "Pnma", "share_of_atoms": 0.318, "formation_energy_eV_per_atom": -0.645, "structure_is_from": "the Materials Project"}, {"formula": "Pd13Ga5", "space_group": "C2/m", "share_of_atoms": 0.273, "formation_energy_eV_per_atom": -0.558, "structure_is_from": "the Materials Project"}], "energy_above_that_mixture_meV_per_atom": 48}, "structure": {"cell": {"a": 13.563, "b": 4.075, "c": 6.204, "beta": 110.19}, "sites": [["Fe", "2a", 0, 0, 0], ["Pd", "4i", 0.1037, 0, 0.4601], ["Pd", "4i", 0.1744, 0, 0.9298], ["Pd", "4i", 0.3443, 0, 0.7821], ["Pd", "4i", 0.4624, 0, 0.2625], ["Ga", "4i", 0.2874, 0, 0.3404]], "relaxed_in": "r²SCAN", "before_relaxation": {"source": "a calculated one from the Alexandria database", "space_group": "C2/m", "cell": {"a": 13.668, "b": 4.104, "c": 6.274, "beta": 110.15}, "sites": [["Fe", "2a", 0, 0, 0], ["Pd", "4i", 0.1035, 0, 0.4597], ["Pd", "4i", 0.175, 0, 0.9286], ["Pd", "4i", 0.3471, 0, 0.7871], ["Pd", "4i", 0.4614, 0, 0.264], ["Ga", "4i", 0.286, 0, 0.3415]]}}, "notes_on_the_results": {"notes": ["The formation energy is relative to ferromagnetic bcc Fe, fcc Pd (ferromagnetic in r²SCAN, unlike the real metal; the moments lower that metal by about 10 meV per Pd atom) and α-Ga.", "The magnetic order is undecided, since the lowest states are too close to rank with confidence."]}, "run_times": {"relaxation_and_ground_state": ["The learned potential PET-OMat, first guess at the structure, which DFT may not use (11 atoms): 9 s on 4 vCPUs (AMD EPYC).", "r²SCAN single point, 2 runs (11 atoms): 22 s (72 k-points, spin-polarised) and 25 s (336 k-points, light settings) on 4 vCPUs (Intel Xeon).", "r²SCAN single point, 12 runs (spin-polarised): from 11 s (11 atoms, 288 k-points, light settings) to 1.9 min (44 atoms, 84 k-points, light settings) on 16 vCPUs (AMD EPYC), summing to 6.8 min.", "r²SCAN relaxation, 2 runs (spin-polarised, 5 steps): 18 s (11 atoms, 243 k-points) and 83 s (22 atoms, 288 k-points) on 16 vCPUs (AMD EPYC).", "r²SCAN single point with band energies (11 atoms, 576 k-points, bands at 348 k-points, spin-polarised): 38 s on 16 vCPUs (AMD EPYC).", "Together these used 2.5 vCPU-hours."]}}